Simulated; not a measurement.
{"formula": "Ba5Ge2N6", "space_group": "C2/c", "property": "Bader charges", "method": {"name": "r²SCAN, with Bader's analysis of the density", "program": "our DFT code", "known_error": "In our tests on over 100 crystals, our DFT code's and VASP's mean charges of an element differed by 0.01 e in the median, and by about 0.3 e at most, in perchlorates, where our DFT code's match a calculation with all the electrons."}, "notes": ["Sites are numbered by element in the order of the structure's list, and are given only where an element's atoms differ by 0.05 e or more.", "A Bader charge is not an oxidation state: in a salt it's usually smaller, and in an alloy it also counts how the atoms share the space.", "Our own script averages the atoms' charges, and gives any maximum of the density on a bond between two like atoms of a non-metal or metalloid to those atoms.", "The remaining notes are on the crystal's structure and ground state.", "The gap in r²SCAN is typically 20 to 30% too narrow, by our tests."], "structure": {"cell": {"a": 10.649, "b": 7.02, "c": 14.287, "beta": 99.68}, "sites": [["Ba", "4e", 0, 0.1121, 0.25], ["Ba", "8f", 0.0532, 0.231, 0.993], ["Ba", "8f", 0.1561, 0.4275, 0.7117], ["Ge", "8f", 0.2248, 0.3672, 0.4248], ["N", "8f", 0.063, 0.4536, 0.3753], ["N", "8f", 0.1494, 0.0616, 0.6469], ["N", "8f", 0.214, 0.0881, 0.4426]], "relaxed_in": "r²SCAN", "starting_structure": "a calculated one from the Materials Project"}, "values": {"mean_charges_e": {"Ba": 1.38, "Ge": 1.8, "N": -1.75}, "charges_of_unlike_sites_e": {"Ba1": 1.38, "Ba2": 1.41, "Ba3": 1.35}, "mean_basin_volumes_Å3": {"Ba": 26.4, "Ge": 10.1, "N": 18.5}}, "ground_state": {"method": "r²SCAN", "program": "our DFT code", "energy_above_hull_meV_per_atom": 7, "magnetic_order": "none"}, "run_times": {"this_property": ["Our DFT code, r²SCAN single point with Bader charges (26 atoms, 96 k-points): 21 s on 16 vCPUs (AMD EPYC)."]}}